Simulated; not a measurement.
{"formula": "RbIn5S8", "space_group": "C2/m", "property": "spin–orbit splittings at the band edges", "method": {"name": "r²SCAN with spin–orbit coupling", "program": "dft", "known_error": "In our tests on 11 semiconductors with no atom heavier than tellurium, r²SCAN's split-off energies were typically 5% under the measured ones (in Carrier and Wei, arXiv:cond-mat/0403409), while its gaps are usually too narrow, and its spin splittings have had only one test against measurement (Sakano et al., arXiv:1205.3005)."}, "notes": ["The bands, and so the gap, were made self-consistent with spin–orbit coupling, with no atom moved.", "The crystal has an inversion, which with time reversal keeps every level twofold, so no band's spins are split.", "Coordinates of k are in the reciprocal axes of the conventional cell.", "The remaining notes are on the crystal's structure and ground state.", "The gap in r²SCAN is typically 20 to 30% too narrow, by our tests."], "values": {"r²SCAN_gap_without_the_coupling_eV": 1.93, "r²SCAN_gap_with_the_coupling_eV": 1.93, "valence_top_at": "near k = (1, 0.25, 0)", "conduction_bottom_at": "Γ", "valence_spin_splitting_meV": 0, "valence_spin_splitting_coefficient_α_eV_Å": 0, "conduction_spin_splitting_meV": 0, "conduction_spin_splitting_coefficient_α_eV_Å": 0}, "structure": {"cell": {"a": 19.122, "b": 3.883, "c": 9.346, "beta": 103.11}, "sites": [["Rb", "2a", 0, 0, 0], ["In", "2d", 0, 0.5, 0.5], ["In", "4i", 0.1484, 0, 0.4224], ["In", "4i", 0.2111, 0, 0.8389], ["S", "4i", 0.0837, 0, 0.6313], ["S", "4i", 0.2634, 0, 0.3469], ["S", "4i", 0.3345, 0, 0.0209], ["S", "4i", 0.4264, 0, 0.705]], "relaxed_in": "r²SCAN", "starting_structure": "a calculated one from the Materials Project"}, "ground_state": {"method": "r²SCAN", "program": "dft", "energy_above_hull_meV_per_atom": 0, "magnetic_order": "none"}, "notes_on_the_results": {"notes": ["Without the coupling, neither edge is a threefold level that lies clear of the other bands, so no split-off energy is given."]}, "run_times": {"this_property": ["r²SCAN+SOC single point with band energies (14 atoms, 24 k-points, with a search for the band edges over many further k-points): 18 s on 16 vCPUs (AMD EPYC)."]}}